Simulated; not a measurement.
{"formula": "Cu3SbS3", "space_group": "P2_12_12_1", "property": "piezoelectric response", "method": {"name": "r²SCAN, from the Berry phases and stresses of strained cells, the Born charges and the vibrations at Γ, at 0 K", "program": "dft", "known_error": "In our tests of r²SCAN on three crystals like wurtzite, d₃₃ was 2 to 20% from the measured one, and a soft crystal's coefficients, or those whose electrons' and atoms' parts largely cancel, can be much further off."}, "notes": ["The coefficients are the independent ones of one domain, in Voigt's notation, with x along a and y in the plane of a and b. e is for a held strain, and d for a free crystal. Both change sign in the inverted crystal.", "The values leave out spin–orbit coupling.", "The remaining notes are on the crystal's structure and ground state.", "r²SCAN puts Cu's and Ag's filled d levels too high, so such a compound's gap is typically 0.6 to 1.1 eV too narrow, and can close."], "values": {"largest_longitudinal_e_C_per_m2": 0.2, "largest_longitudinal_d_pC_per_N": 5.0, "largest_shear_d_pC_per_N": 11.3, "size_of_hydrostatic_d_pC_per_N": 0.0, "largest_longitudinal_g_mV_m_per_N": 47.3, "largest_thickness_coupling_k2_percent": 0.5, "largest_shear_thickness_coupling_k2_percent": 1.5, "largest_clamped_film_e31f_C_per_m2": 0.22, "largest_harvesting_figure_GPa": 0.48, "e_C_per_m2": {"e14": 0.21, "e25": 0.16, "e36": 0.16}, "d_pC_per_N": {"d14": 8.3, "d25": 6.1, "d36": 11.3}, "elastic_constants_GPa": {"C11": 56.1, "C12": 35.3, "C13": 38.2, "C22": 49.1, "C23": 44.0, "C33": 96.3, "C44": 24.9, "C55": 26.6, "C66": 14.1}}, "structure": {"cell": {"a": 6.503, "b": 8.031, "c": 10.268}, "sites": [["Cu", "4a", 0.0141, 0.0757, 0.0368], ["Cu", "4a", 0.0578, 0.6692, 0.0935], ["Cu", "4a", 0.1315, 0.8685, 0.4141], ["Sb", "4a", 0.1142, 0.7267, 0.7636], ["S", "4a", 0.1, 0.3164, 0.9263], ["S", "4a", 0.0988, 0.3379, 0.5553], ["S", "4a", 0.123, 0.0498, 0.2472]], "relaxed_in": "r²SCAN", "starting_structure": "a calculated one from the Materials Project"}, "ground_state": {"method": "r²SCAN", "program": "dft", "energy_above_hull_meV_per_atom": 39, "magnetic_order": "none"}, "notes_on_the_results": {"notes": ["The longitudinal e is largest in size along (x, y, z) = (0.58, 0.58, 0.58), at +0.20 C/m². Of that, +0.06 comes from the electrons with the atoms held, and +0.14 from the atoms' shifts.", "A plate's most nearly longitudinal thickness vibration has a coupling k² of up to 0.5%, with the plate's normal along (x, y, z) = (0.61, 0.65, 0.45). Along it, the static permittivity with the cell held is 11.3, and the stiffness against stretching is 71 GPa. A shear thickness vibration's k² is up to 1.5%, with the normal along (x, y, z) = (0.77, 0.00, 0.64). Its motion is along (x, y, z) = (0.00, 1.00, 0.00), with an e of 0.18 C/m² in size and a stiffness at zero field of 18.6 GPa. The static permittivity along that normal is 12.7.", "In a film that its substrate holds in the plane, the transverse coefficient e₃₁,f, which is the charge on its faces for a stretch in the plane, is up to 0.22 C/m² in size, with the film's normal along (x, y, z) = (0.68, 0.57, 0.47). With that normal, e₃₁,f is −0.22 C/m² for a stretch along (x, y, z) = (−0.15, −0.51, 0.85), against −0.15 for one across that. Of the −0.22, −0.06 comes from the electrons with the atoms held, and −0.16 from the atoms' shifts, to which the vibration at 232 cm⁻¹ (71% S and 27% Cu, by kinetic energy) gives −0.13. The harvesting figure e₃₁,f²/ε is up to 0.48 GPa, with the normal along (x, y, z) = (0.67, 0.59, 0.46), where the film's relative permittivity is 11.6.", "In size, the largest longitudinal d is 5.0 pC/N, along (x, y, z) = (0.58, 0.58, 0.58). The largest voltage coefficient g of a plate with electrodes on its faces, which is d over the free crystal's permittivity, both along its normal, is 47.3 mV m/N, along (x, y, z) = (0.57, 0.62, 0.54). The largest shear coefficient of any cut is 11.3 pC/N in size, with the field along c, and the shear in the plane normal to the field. The crystal isn't polar, so an equal pressure on all sides gives no polarisation."]}, "run_times": {"this_property": ["r²SCAN DFPT Γ-point phonons, permittivity and Born charges with their ground state (28 atoms, 54 k-points, further k-points of its own for the field's response): 14 s on one H100 GPU.", "r²SCAN single point with Berry-phase polarisation, 7 runs (28 atoms, 80 k-points): 55 s to 2.5 min each on 4 vCPUs, summing to 12 min.", "Together these used 48 vCPU-minutes and 14 s of an H100."]}}